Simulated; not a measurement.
{"formula": "ZrAu2", "space_group": "I4/mmm", "property": "core-level shift in X-ray photoemission", "of": {"line": "Au 4f", "reference": "gold, in space group 225"}, "method": {"name": "r²SCAN without spin–orbit coupling, with a core electron lifted to the Fermi level on one atom in a supercell of 48 atoms, and the valence electrons relaxed (ΔSCF). Our own script subtracts the reference crystal's result", "program": "VASP 6.6.1", "known_error": "Our only tests on magnets were ten lines of Fe, Co, Ni, NiO, Co₃Sn₂S₂, CuBi₂O₄ and VN (to which r²SCAN gives moments), of which divalent Cu's lay 1.5 eV below the measured one, and the others from 0.7 below to 0.4 above, while in ionic oxides without moments most lines were about 1 eV too high."}, "notes": ["A positive shift is a higher binding energy than the reference's. The initial-state part is from the level's depth in the ground state, and the screening part is positive where the hole is screened less well than in the reference. Satellites, vibrations and surfaces are left out.", "The level's depth is from the crystal's own cell, and the screening part from two runs of the supercell with the same settings, with the hole and without. There the hole's atom is a species of its own, and the others may have softer PAW files.", "The reference was calculated at its measured structure."], "caution": "The crystal's structure or ground state is in some doubt; see the notes after the results.", "values": {"binding_energy_from_the_fermi_level_eV": 85.14, "binding_energy_shift_eV": 1.14, "initial_state_part_eV": 1.18, "screening_part_eV": -0.04, "counted_from": "the Fermi level", "reference_counted_from": "the Fermi level"}, "structure": {"cell": {"a": 3.572, "c": 8.819}, "sites": [["Zr", "2a", 0, 0, 0], ["Au", "4e", 0, 0, 0.3317]], "relaxed_in": "r²SCAN", "starting_structure": "a calculated one from the Materials Project"}, "ground_state": {"method": "r²SCAN", "program": "our DFT code", "energy_above_hull_meV_per_atom": 0, "magnetic_order": "antiferromagnetic", "kind_of_order_is_decided_in_this_method": false}, "notes_on_the_results": {"notes": ["The spins were started in the crystal's antiferromagnetic order. The reference, gold, is calculated with no moments allowed, so any shift includes what the moments themselves do.", "The remaining notes are on the crystal's structure and ground state.", "The magnetic order is undecided, since the lowest states are too close to rank with confidence. DFT often gives a metal weak moments that the real one lacks, so this one's may not be real."]}, "run_times": {"this_property": ["VASP, r²SCAN ground state with its core levels, 2 runs: 14 s (1 atom, 23×23×23 k-mesh) and 2.7 min (6 atoms, 768 k-points, spin-polarised) on 16 vCPUs (AMD EPYC).", "VASP, r²SCAN ΔSCF core-level binding energy from a ground state and a core-hole run, 2 runs: 2.1 min (27 atoms, 4×4×4 k-mesh) and 20 min (48 atoms, 3×3×3 k-mesh, spin-polarised) on 16 vCPUs (AMD EPYC).", "Together these used 6.7 vCPU-hours.", "Its runs, timed or not, include those on its reference."]}}